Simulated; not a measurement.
{"formula": "LuAgPb", "space_group": "P-62m", "property": "band gap", "method": {"name": "HSE06, without phonons or spin–orbit coupling, but for the values that name the coupling", "program": "dft", "known_error": "In our tests HSE06 closed several narrow gaps, of up to 0.3 eV, and an optical one of 0.75 eV. A zero can also be false where the real crystal has a lower symmetry."}, "notes": ["The remaining notes are on the crystal's structure and ground state.", "A real form can lie above another if it is made at high pressure or temperature. DFT can also misrank two forms, as r²SCAN puts rutile above anatase, and hcp Co above bcc."], "caution": "The crystal's structure or ground state is in some doubt; see the notes after the results.", "structure": {"cell": {"a": 7.399, "c": 4.48}, "sites": [["Lu", "3f", 0.43, 0, 0], ["Ag", "3g", 0.7536, 0, 0.5], ["Pb", "1a", 0, 0, 0], ["Pb", "2d", "1/3", "2/3", 0.5]], "relaxed_in": "r²SCAN", "starting_structure": "a calculated one from the Materials Project"}, "values": {"band_gap_eV": 0.0, "band_gap_with_spin_orbit_eV": 0.0}, "ground_state": {"method": "r²SCAN", "program": "dft", "energy_above_hull_meV_per_atom": 20, "band_gap_eV": 0.0, "band_gap_with_spin_orbit_eV": 0.0, "magnetic_order": "none"}, "notes_on_the_results": {"notes": ["The valence and conduction bands overlap, by at least 0.61 eV.", "When HSE06 is made self-consistent with spin–orbit coupling, any gap is still under 0.05 eV.", "The remaining notes are on the crystal's structure and ground state.", "The crystal lies 20 meV per atom above another structure of this formula, one built by analogy with a form of HoAgPb, in space group P6_3mc."]}, "run_times": {"this_property": ["HSE06 single point with band energies (9 atoms, 96 k-points, bands at 7 k-points): 2.8 min on 16 vCPUs (AMD EPYC).", "HSE06+SOC single point with band energies (9 atoms, 96 k-points, bands at 3 k-points): 10 min on 32 vCPUs (AMD EPYC).", "Together these used 6.1 vCPU-hours."]}}